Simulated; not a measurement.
{"material": "Sn(100) on N-ended Ta₂N(−12−11) (ε-Fe₂N structure)", "family": "metal films on conducting carbides and nitrides", "design": {"metal": "Sn(100)", "substrate": "Ta2N(-12-11):N"}, "interface": "Sn(100) on N-ended Ta₂N(−12−11) (ε-Fe₂N structure)", "metal_structure": "β-tin", "model": "A clean film on a clean face, at 0 K. It is strained to a common cell with at least six of its atoms to a layer, and never to a smaller one or a multiple of that, even where the two lattices match, so it usually meets the face at many different sites. The work of adhesion is the work to part them, or twice the metal's surface energy if that is less. The contact angle follows from it by the Young–Dupré equation.", "method": "r²SCAN+rVV10 with PAW at 450 eV, in the DFT code. The learned potential PET-MAD searched for the face's reconstruction and the film's placing, and DFT relaxed the lowest that it found, with the ceramic's lower half held and the film's outer layers rigid. There is no dipole correction. Each material's crystal and surface energy, and an insulator's band edges, were calculated once beforehand, and aren't among this design's timed runs.", "check_against_measurements": {"summary": "The work of adhesion was compared with published wetting, mostly read at second hand (Samsonov 1980, Xiao 1996, Nicholas 1998, Frage 2002, and others). Nearly all is of liquid drops, whose works were divided by 0.78, the median ratio of the liquids' measured tensions to the calculated surface energies. Only six pairs on these crystals were scored, too few for a verdict. Changes between Ag, Cu, Co and Ni on TiN were 0.89 J/m² off, against 1.68 for predicting none. The one change of substrate was 2.7 J/m² off, against a single doubtful angle for Co on ZrN, so the least change is supported only for a change of metal. On TiN and TiC, Ag, Cu, Co and Sn came out 0.5 to 1.2 J/m² too high. Pairs that reacted in the laboratory or were disputed were left out, though some are allowed here, such as Co on TiC. The angle was not scored, and the height is unchecked. Those six are all on the rock salt structure. Two that were found later, Cu on Mo₂C and Ag on Ti₂SnC, were missed by 0.1 and 0.2 J/m². The second was calculated to wet fully, so its value is just twice silver's surface energy. The other structures are unchecked, as are films of Sb, Bi and compounds.", "properties": {"work of adhesion": {"bar": "missed, with an error in a change of 1.30 J/m² where at most 0.45 was allowed, on 4 independent changes where 8 were needed", "least_change_taken_as_resolved": "1.5 J/m²"}}}, "known_limit": "The work to part is the strained film's, while the metal's surface energy is the unstrained one. The contact angle, the cap on the work of adhesion and any interface energy therefore mix the two, and may be biased where the strain changes the film's area by over 5%, as it does in this cell. The size of that bias wasn't calculated.", "warnings": ["This face's ending names its highest atoms, or an ionic crystal's highest cation, which needn't make up its whole outer plane."], "caution": "Some of these results are doubtful; see the notes after them.", "work_of_adhesion_J_per_m2": 1.19, "work_to_part_J_per_m2": 1.83, "work_to_part_before_sides_relax_J_per_m2": 2.32, "work_to_part_by_PET_MAD_J_per_m2": 1.6, "given_back_as_sides_relax_J_per_m2": {"film": 0.18, "ceramic": 0.31}, "contact_angle_degrees": 0, "metal_surface_energy_J_per_m2": 0.59, "ceramic_surface_energy_mean_of_both_faces_J_per_m2": 2.78, "first_layer_above_highest_ceramic_atom_angstrom": 1.8, "first_layer_to_nearest_ceramic_atom": {"Sn–Ta": {"least_angstrom": 2.85, "mean_angstrom": 3.09, "film_atoms": 12, "film_atoms_near_the_least": 10, "near_means_within_angstrom": 0.35}, "Sn–N": {"least_angstrom": 2.2, "mean_angstrom": 3.05, "film_atoms": 12, "film_atoms_near_the_least": 2, "near_means_within_angstrom": 0.35}}, "in_the_top_angstrom_of_a_cell_of_the_bare_face": "3 N and 2 Ta", "area_angstrom2": 102.1, "film_principal_strains": [-0.034, -0.0483], "angle_as_laid_between_film_shortest_in_plane_bond_and_face_shortest_repeat_degrees": 24.0, "k_mesh": [3, 2, 1], "crystals": ["Ta₂N is indexed in P-31m, with a = 5.279 Å, c = 4.921 Å, as DFT relaxed it. It started from the Materials Project's entry mp-1079438, which PET-MAD relaxed first."], "structure_relaxed_by_PET_MAD": {"cell_angstrom": [[-5.792, 7.075, 0.0], [-8.641, -7.075, 0.0], [0.0, 0.0, 30.019]], "elements": ["Ta", "Ta", "Ta", "Ta", "Ta", "Ta", "N", "N", "N", "N", "Ta", "Ta", "Ta", "Ta", "Ta", "Ta", "N", "N", "Ta", "Ta", "Ta", "Ta", "Ta", "Ta", "N", "N", "N", "N", "Ta", "Ta", "Ta", "Ta", "Ta", "Ta", "N", "N", "Ta", "Ta", "Ta", "Ta", "Ta", "Ta", "N", "N", "N", "N", "Ta", "Ta", "Ta", "Ta", "Ta", "Ta", "N", "N", "Ta", "Ta", "Ta", "Ta", "Ta", "Ta", "N", "N", "N", "N", "Ta", "Ta", "Ta", "Ta", "Ta", "Ta", "N", "N", "Sn", "Sn", "Sn", "Sn", "Sn", "Sn", "Sn", "Sn", "Sn", "Sn", "Sn", "Sn", "Sn", "Sn", "Sn", "Sn", "Sn", "Sn", "Sn", "Sn", "Sn", "Sn", "Sn", "Sn", "Sn", "Sn", "Sn", "Sn", "Sn", "Sn", "Sn", "Sn", "Sn", "Sn", "Sn", "Sn", "Sn", "Sn", "Sn", "Sn", "Sn", "Sn", "Sn", "Sn", "Sn", "Sn", "Sn", "Sn"], "positions_angstrom": [[-5.259, 1.602, 5.676], [-12.475, 1.602, 5.676], [-8.592, -3.21, 5.649], [-7.167, 3.865, 5.649], [-10.634, -0.716, 5.649], [-3.417, -0.716, 5.649], [-8.851, -5.278, 5.5], [-7.426, 1.796, 5.5], [-12.713, -0.562, 5.501], [-5.496, -0.562, 5.501], [-4.311, 4.387, 5.88], [-5.735, -2.687, 5.88], [-2.342, 1.981, 5.88], [-9.558, 1.981, 5.88], [-7.58, -0.298, 5.95], [-6.156, 6.776, 5.95], [-9.099, -1.542, 6.813], [-7.674, 5.533, 6.813], [-10.605, -2.775, 7.81], [-9.181, 4.3, 7.81], [-8.698, -5.167, 7.843], [-7.274, 1.908, 7.843], [-12.574, -0.433, 7.844], [-5.357, -0.433, 7.844], [-4.104, 4.486, 7.971], [-5.528, -2.589, 7.971], [-2.204, 2.166, 7.97], [-9.42, 2.166, 7.97], [-2.381, 0.018, 8.198], [-9.597, 0.018, 8.198], [-6.243, 4.736, 8.197], [-7.668, -2.338, 8.197], [-4.323, 2.368, 8.208], [-11.54, 2.368, 8.208], [-5.792, 1.166, 9.18], [-7.217, -5.908, 9.18], [-7.278, -0.047, 10.175], [-0.057, -0.051, 10.177], [-3.908, 4.667, 10.171], [-5.312, -2.41, 10.172], [-1.988, 2.344, 10.172], [-9.204, 2.325, 10.169], [-2.192, 0.201, 10.36], [-9.409, 0.195, 10.373], [-6.036, 4.888, 10.376], [-7.455, -2.187, 10.361], [-6.262, 2.755, 10.506], [-7.703, -4.316, 10.501], [-4.328, 0.378, 10.5], [-11.542, 0.394, 10.501], [-9.602, -1.946, 10.613], [-8.17, 5.121, 10.614], [-11.104, -3.153, 11.578], [-3.859, -3.186, 11.578], [-3.954, 2.685, 12.48], [-5.366, -4.402, 12.478], [-2.045, 0.383, 12.496], [-9.25, 0.312, 12.544], [-5.886, 5.018, 12.547], [-7.254, -2.076, 12.499], [-6.044, 2.863, 12.642], [-7.477, -4.187, 12.634], [-4.157, 0.57, 12.63], [-11.395, 0.583, 12.639], [-11.643, -1.496, 12.833], [-4.321, -1.543, 12.869], [-9.586, -3.929, 12.868], [-8.134, 3.033, 12.838], [-6.254, 0.732, 12.894], [-13.522, 0.801, 12.884], [-7.749, -0.504, 13.659], [-0.59, -0.418, 13.646], [-14.102, 2.594, 15.523], [-19.105, -0.169, 15.508], [-12.212, 0.161, 15.566], [-17.095, -2.432, 15.22], [-15.95, 4.975, 15.22], [-21.095, 2.181, 15.538], [-15.249, -0.288, 15.828], [-11.53, 4.028, 15.242], [-13.242, -2.75, 15.305], [-9.707, 1.726, 15.262], [-17.136, 2.067, 15.245], [-13.512, 6.389, 15.876], [-17.284, 2.098, 18.565], [-13.056, 5.655, 18.765], [-15.336, -0.293, 18.791], [-11.154, 3.377, 18.452], [-13.393, -2.624, 18.508], [-9.246, 0.984, 18.591], [-14.39, 2.905, 18.483], [-18.923, -0.35, 18.471], [-12.428, 0.577, 18.546], [-17.005, -2.717, 18.472], [-16.292, 5.267, 18.467], [-20.882, 2.018, 18.538], [-14.141, 2.612, 21.585], [-18.462, -0.926, 21.585], [-12.211, 0.253, 21.585], [-16.531, -3.284, 21.585], [-16.072, 4.97, 21.585], [-20.393, 1.432, 21.585], [-15.819, 0.253, 21.585], [-11.498, 3.791, 21.585], [-13.888, -2.105, 21.585], [-9.568, 1.432, 21.585], [-17.75, 2.612, 21.585], [-13.429, 6.149, 21.585], [-17.267, 2.022, 24.519], [-12.946, 5.559, 24.519], [-15.336, -0.336, 24.519], [-11.016, 3.201, 24.519], [-13.406, -2.694, 24.519], [-9.085, 0.843, 24.519], [-14.624, 3.201, 24.519], [-18.945, -0.336, 24.519], [-12.693, 0.843, 24.519], [-17.014, -2.694, 24.519], [-16.555, 5.559, 24.519], [-20.875, 2.022, 24.519]]}, "structure_relaxed_by_DFT": {"cell_angstrom": [[-5.792, 7.075, 0.0], [-8.641, -7.075, 0.0], [0.0, 0.0, 30.019]], "elements": ["Ta", "Ta", "Ta", "Ta", "Ta", "Ta", "N", "N", "N", "N", "Ta", "Ta", "Ta", "Ta", "Ta", "Ta", "N", "N", "Ta", "Ta", "Ta", "Ta", "Ta", "Ta", "N", "N", "N", "N", "Ta", "Ta", "Ta", "Ta", "Ta", "Ta", "N", "N", "Ta", "Ta", "Ta", "Ta", "Ta", "Ta", "N", "N", "N", "N", "Ta", "Ta", "Ta", "Ta", "Ta", "Ta", "N", "N", "Ta", "Ta", "Ta", "Ta", "Ta", "Ta", "N", "N", "N", "N", "Ta", "Ta", "Ta", "Ta", "Ta", "Ta", "N", "N", "Sn", "Sn", "Sn", "Sn", "Sn", "Sn", "Sn", "Sn", "Sn", "Sn", "Sn", "Sn", "Sn", "Sn", "Sn", "Sn", "Sn", "Sn", "Sn", "Sn", "Sn", "Sn", "Sn", "Sn", "Sn", "Sn", "Sn", "Sn", "Sn", "Sn", "Sn", "Sn", "Sn", "Sn", "Sn", "Sn", "Sn", "Sn", "Sn", "Sn", "Sn", "Sn", "Sn", "Sn", "Sn", "Sn", "Sn", "Sn"], "positions_angstrom": [[-5.259, 1.602, 5.676], [-12.475, 1.602, 5.676], [-8.592, -3.21, 5.649], [-7.167, 3.865, 5.649], [-10.634, -0.716, 5.649], [-3.417, -0.716, 5.649], [-8.851, -5.278, 5.5], [-7.426, 1.796, 5.5], [-12.713, -0.562, 5.501], [-5.496, -0.562, 5.501], [-4.311, 4.387, 5.88], [-5.735, -2.687, 5.88], [-2.342, 1.981, 5.88], [-9.558, 1.981, 5.88], [-7.58, -0.298, 5.95], [-6.156, 6.776, 5.95], [-9.099, -1.542, 6.813], [-7.674, 5.533, 6.813], [-10.605, -2.775, 7.81], [-9.181, 4.3, 7.81], [-8.698, -5.167, 7.843], [-7.274, 1.908, 7.843], [-12.574, -0.433, 7.844], [-5.357, -0.433, 7.844], [-4.104, 4.486, 7.971], [-5.528, -2.589, 7.971], [-2.204, 2.166, 7.97], [-9.42, 2.166, 7.97], [-2.381, 0.018, 8.198], [-9.597, 0.018, 8.198], [-6.243, 4.736, 8.197], [-7.668, -2.338, 8.197], [-4.323, 2.368, 8.208], [-11.54, 2.368, 8.208], [-5.792, 1.166, 9.18], [-7.217, -5.908, 9.18], [-7.267, -0.041, 10.177], [-0.047, -0.044, 10.178], [-3.906, 4.671, 10.154], [-5.3, -2.4, 10.143], [-1.972, 2.347, 10.143], [-9.196, 2.318, 10.152], [-2.174, 0.174, 10.347], [-9.386, 0.17, 10.375], [-6.049, 4.909, 10.374], [-7.471, -2.171, 10.344], [-6.243, 2.76, 10.497], [-7.677, -4.307, 10.489], [-4.309, 0.393, 10.49], [-11.531, 0.403, 10.494], [-9.616, -1.961, 10.555], [-8.183, 5.102, 10.558], [-11.11, -3.163, 11.56], [-3.862, -3.201, 11.561], [-3.975, 2.65, 12.432], [-5.398, -4.429, 12.427], [-2.015, 0.388, 12.458], [-9.228, 0.301, 12.53], [-5.885, 5.034, 12.53], [-7.226, -2.062, 12.454], [-6.043, 2.88, 12.622], [-7.48, -4.16, 12.614], [-4.12, 0.555, 12.616], [-11.37, 0.574, 12.617], [-11.687, -1.49, 12.776], [-4.331, -1.561, 12.83], [-9.592, -3.954, 12.823], [-8.129, 2.966, 12.776], [-6.255, 0.697, 12.827], [-13.545, 0.791, 12.824], [-7.714, -0.535, 13.627], [-0.608, -0.395, 13.628], [-14.228, 2.667, 15.516], [-18.982, -0.357, 15.52], [-12.329, 0.247, 15.556], [-16.987, -2.607, 15.194], [-16.038, 5.065, 15.186], [-20.959, 1.989, 15.55], [-15.371, -0.269, 15.798], [-11.486, 3.88, 15.198], [-13.354, -2.681, 15.276], [-9.633, 1.568, 15.279], [-17.24, 2.116, 15.221], [-13.464, 6.224, 15.816], [-17.377, 2.142, 18.407], [-13.138, 5.721, 18.707], [-15.458, -0.268, 18.723], [-11.226, 3.446, 18.344], [-13.493, -2.574, 18.412], [-9.303, 1.069, 18.426], [-14.474, 2.97, 18.438], [-18.823, -0.511, 18.45], [-12.509, 0.636, 18.512], [-16.915, -2.885, 18.392], [-16.378, 5.335, 18.422], [-20.758, 1.878, 18.511], [-14.179, 2.615, 21.525], [-18.499, -0.923, 21.525], [-12.248, 0.256, 21.525], [-16.568, -3.281, 21.525], [-16.109, 4.973, 21.525], [-20.43, 1.436, 21.525], [-15.856, 0.256, 21.525], [-11.536, 3.794, 21.525], [-13.925, -2.102, 21.525], [-9.605, 1.436, 21.525], [-17.787, 2.615, 21.525], [-13.466, 6.152, 21.525], [-17.304, 2.025, 24.459], [-12.984, 5.562, 24.459], [-15.374, -0.333, 24.459], [-11.053, 3.204, 24.459], [-13.443, -2.691, 24.459], [-9.122, 0.846, 24.459], [-14.661, 3.204, 24.459], [-18.982, -0.333, 24.459], [-12.731, 0.846, 24.459], [-17.051, -2.692, 24.459], [-16.592, 5.562, 24.459], [-20.913, 2.025, 24.459]]}, "work_of_adhesion_is_capped": "The calculated work to part is larger than the metal's own work of cohesion, so the work of adhesion is the latter. The work to part is the interface's, and a margin of under about 0.1 J/m² doesn't settle which would break first.", "notes_on_the_results": {"warnings": ["The first layer's atoms have moved sideways against one another by 0.5 Å in rms, so that layer has turned or rearranged under the rest of the film, and the results are for that structure. In PET-MAD this placing takes 1.60 J/m² to part, against a median of 1.59 for all 16."]}, "run_times": ["search of a film's placings with PET-MAD (120 atoms): 64 s on 16 vCPUs (AMD EPYC).", "r²SCAN+rVV10 relaxation of a slab, 5 runs (48 to 120 atoms): 66 to 404 s each on 16 vCPUs (AMD EPYC, Intel Xeon)."]}